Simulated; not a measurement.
{"material": "amorphous Si₉₃Mg₇ oxynitride with 82% N", "family": "silicate glasses and oxynitrides", "design": {"base": "Si", "second": "Mg", "second_percent": 7, "third": null, "third_percent": 0, "fourth": null, "fourth_percent": 0, "nitrogen": 82}, "nominal_atomic_percent": {"Mg": 2.96, "N": 47.38, "O": 10.4, "Si": 39.26}, "method": "One cell of this glass, which learned potentials quenched from the melt and DFT then relaxed. One cell's values scatter about the glass's. Springs kept the hot anions from pairing. So fast a quench leaves more disorder than a real glass has, and the composition may really crystallise or unmix. VASP then calculated the cells in r²SCAN+rVV10 at one k-point, without spin. A learned potential proposes how the ions follow a strain or a field, and directions in which it slides are pinned. That can leave one cell's modulus a fifth too high. The moduli are Voigt's averages, an upper bound. Neighbours are counted within 1.32 times the cation's usual distance to its three nearest anions, and their means are over the cations. The mean bond length averages each kind of bond's median. The formation energy is from the elements' crystals and molecules, with no correction. The electrons' responses are plain r²SCAN's. The spectrum is of independent electrons on a finer mesh, with the empty bands raised by HSE06's shift. Tauc's line is fitted where α is 30,000 to 200,000 per cm, and no gap is given where it ends well below the cells' lowest transitions. The index is at 633 nm, from ε∞ in a finite field, with that spectrum's dispersion.", "check_against_measurements": {"summary": "Against measurements on dense films and bulk glasses of oxides and oxynitrides, this method's mean error, and its root-mean-square error in a change, were: density 1% low and 5% (45 cases); Young's modulus 18% low and 21% (29 cases); index 1% high and 3% (34 cases); dielectric constant κ 3% low and 37% (76 cases); Tauc gap 13% low and 23% (31 cases, and 1 with no value). Over amorphous materials of all sorts, they were 1% high and 2% for 50 bond lengths, and 1% high and 13% for 53 coordination numbers. No formation energy or thermal conductivity was compared.", "properties": {"density": {"bar": "met", "least_change_taken_as_resolved": "12%"}, "Young's modulus": {"bar": "missed, with an error in a change of 21% (23% among films), against a bar of 11% and 64% for predicting no change", "least_change_taken_as_resolved": "26%"}, "refractive index": {"bar": "missed, with an error in a change of 4.1% among films, against a bar of 3.5% and 19% for predicting no change", "least_change_taken_as_resolved": "7%"}, "dielectric constant κ": {"bar": "missed, with an error in a change of 37% (45% among films), against a bar of 15% and 90% for predicting no change", "least_change_taken_as_resolved": "45%"}, "Tauc gap": {"bar": "missed, with an error in a change of 23%, against a bar of 9% and 39% for predicting no change", "least_change_taken_as_resolved": "26%"}, "mean bond length": {"bar": "missed, with an error in a change of 2.7% among films, against a bar of 2% and 22% for predicting no change", "least_change_taken_as_resolved": "4%"}, "mean coordination number": {"bar": "missed, with an error in a change of 13% (15% among films), against a bar of 10% and 69% for predicting no change", "least_change_taken_as_resolved": "17%"}}}, "atoms_in_the_cell": {"Mg": 3, "N": 46, "O": 10, "Si": 38}, "density_g_per_cm3": 3.024, "youngs_modulus_gpa": 226.331, "mean_coordination": 4.049, "mean_bond_length_angstrom": 1.759, "formation_energy_ev_per_atom": -1.387, "static_dielectric_constant": 8.902, "refractive_index": 1.961, "tauc_gap_ev": 4.829, "bulk_modulus_gpa": 149.134, "shear_modulus_gpa": 90.746, "electronic_dielectric_constant": 3.75, "hse06_gap_between_levels_at_gamma_ev": 4.612, "failures": [], "structure_from_the_learned_potential": {"cubic_cell_side_angstrom": 10.228, "positions_angstrom": {"Mg": [[4.118, 9.746, 4.871], [4.075, 4.262, 0.513], [9.186, 6.797, 7.626]], "N": [[6.859, 2.953, 6.232], [1.552, 9.497, 2.864], [5.394, 5.979, 7.102], [4.731, 4.994, 4.165], [4.098, 8.472, 3.235], [4.782, 1.006, 6.052], [3.212, 8.252, 0.715], [1.416, 6.538, 9.323], [3.42, 5.623, 1.787], [4.47, 10.151, 9.027], [7.312, 4.55, 3.81], [5.791, 2.203, 3.689], [5.907, 7.341, 1.578], [3.15, 8.066, 7.931], [7.401, 0.335, 5.431], [0.55, 7.035, 1.65], [9.833, 7.682, 3.755], [5.56, 8.819, 6.709], [3.577, 6.706, 5.774], [1.432, 10.129, 8.076], [3.554, 3.78, 6.338], [5.851, 3.988, 1.571], [8.514, 3.182, 1.561], [2.352, 8.982, 5.466], [9.861, 4.692, 3.015], [0.817, 1.963, 2.192], [9.683, 1.873, 6.905], [0.696, 7.494, 6.42], [10.185, 4.728, 10.18], [3.693, 0.811, 2.275], [10.171, 1.878, 9.708], [1.849, 6.066, 4.019], [8.316, 8.006, 6.287], [7.097, 9.023, 10.105], [2.729, 3.996, 9.285], [2.825, 3.435, 3.474], [2.262, 1.321, 4.59], [6.103, 1.407, 0.807], [4.331, 6.335, 9.691], [6.535, 1.024, 8.276], [10.064, 9.975, 5.089], [7.681, 3.224, 9.416], [9.839, 9.698, 1.012], [8.977, 2.408, 4.354], [5.275, 3.718, 8.591], [8.996, 7.413, 9.723]], "O": [[3.074, 1.823, 8.046], [2.121, 0.642, 0.229], [6.855, 6.064, 9.398], [0.561, 4.423, 7.736], [9.121, 9.946, 8.536], [8.979, 4.523, 6.109], [6.549, 8.042, 4.317], [8.08, 6.113, 1.46], [6.211, 9.941, 2.725], [1.073, 3.512, 5.424]], "Si": [[0.392, 6.209, 3.151], [10.18, 0.907, 8.241], [2.849, 0.516, 8.989], [5.779, 3.932, 3.286], [9.775, 2.94, 2.896], [10.203, 3.512, 6.571], [6.877, 2.926, 0.748], [2.563, 2.959, 5.144], [6.675, 2.733, 8.054], [5.254, 0.176, 7.442], [5.422, 1.086, 2.384], [4.496, 7.491, 6.966], [7.974, 3.695, 5.119], [6.154, 1.603, 5.317], [4.296, 6.905, 1.172], [9.672, 8.269, 5.364], [9.252, 3.307, 10.121], [0.593, 0.941, 0.791], [7.002, 8.831, 5.69], [3.625, 3.346, 8.035], [3.187, 5.128, 3.316], [5.488, 5.511, 8.719], [6.076, 0.202, 9.782], [8.239, 4.844, 2.404], [3.129, 9.283, 2.115], [0.205, 8.582, 2.288], [7.222, 7.169, 0.363], [8.995, 1.03, 5.434], [8.8, 9.12, 9.896], [5.747, 8.371, 2.94], [2.447, 1.866, 2.926], [1.338, 4.82, 9.118], [4.425, 5.218, 5.831], [2.095, 7.203, 5.241], [2.922, 7.357, 9.463], [1.435, 10.082, 4.516], [1.789, 8.755, 7.13], [0.049, 6.469, 0.166]]}}, "structure_relaxed_by_dft": {"cubic_cell_side_angstrom": 10.221, "positions_angstrom": {"Mg": [[4.132, 9.703, 4.893], [4.068, 4.264, 0.516], [9.188, 6.801, 7.632]], "N": [[6.852, 2.946, 6.224], [1.552, 9.506, 2.854], [5.394, 5.964, 7.099], [4.726, 4.997, 4.158], [4.096, 8.482, 3.237], [4.772, 1.002, 6.045], [3.214, 8.249, 0.715], [1.41, 6.541, 9.307], [3.413, 5.628, 1.785], [4.465, 10.168, 9.02], [7.31, 4.55, 3.803], [5.795, 2.204, 3.68], [5.905, 7.339, 1.576], [3.155, 8.075, 7.931], [7.394, 0.329, 5.422], [0.555, 7.031, 1.649], [9.846, 7.681, 3.759], [5.554, 8.811, 6.704], [3.573, 6.697, 5.783], [1.422, 10.12, 8.066], [3.555, 3.776, 6.335], [5.837, 3.987, 1.568], [8.503, 3.189, 1.554], [2.353, 8.964, 5.461], [9.861, 4.689, 3.008], [0.815, 1.969, 2.184], [9.665, 1.868, 6.902], [0.695, 7.487, 6.427], [10.174, 4.728, 10.17], [3.697, 0.824, 2.248], [10.154, 1.875, 9.707], [1.849, 6.059, 4.025], [8.312, 7.998, 6.291], [7.084, 9.018, 10.093], [2.728, 3.999, 9.285], [2.819, 3.437, 3.47], [2.275, 1.312, 4.576], [6.11, 1.41, 0.803], [4.327, 6.335, 9.678], [6.54, 1.026, 8.268], [10.065, 9.967, 5.097], [7.676, 3.232, 9.4], [9.824, 9.688, 1.018], [8.968, 2.402, 4.352], [5.267, 3.706, 8.588], [8.982, 7.41, 9.726]], "O": [[3.041, 1.824, 8.038], [2.107, 0.628, 0.225], [6.849, 6.052, 9.4], [0.565, 4.407, 7.736], [9.113, 9.93, 8.53], [8.978, 4.519, 6.101], [6.548, 8.036, 4.314], [8.088, 6.118, 1.464], [6.209, 9.932, 2.711], [1.076, 3.492, 5.427]], "Si": [[0.397, 6.204, 3.149], [10.167, 0.905, 8.239], [2.839, 0.507, 8.977], [5.776, 3.938, 3.282], [9.772, 2.938, 2.9], [10.196, 3.5, 6.57], [6.865, 2.934, 0.737], [2.568, 2.948, 5.138], [6.673, 2.729, 8.04], [5.258, 0.179, 7.435], [5.424, 1.092, 2.378], [4.497, 7.48, 6.974], [7.963, 3.693, 5.114], [6.143, 1.596, 5.305], [4.297, 6.901, 1.168], [9.668, 8.261, 5.369], [9.242, 3.307, 10.114], [0.585, 0.937, 0.796], [7.002, 8.824, 5.69], [3.615, 3.342, 8.031], [3.182, 5.129, 3.312], [5.488, 5.496, 8.714], [6.074, 0.208, 9.773], [8.239, 4.845, 2.402], [3.131, 9.289, 2.108], [0.212, 8.578, 2.288], [7.219, 7.166, 0.364], [8.986, 1.025, 5.43], [8.785, 9.116, 9.896], [5.743, 8.365, 2.939], [2.451, 1.869, 2.912], [1.334, 4.819, 9.113], [4.422, 5.213, 5.824], [2.092, 7.189, 5.25], [2.918, 7.358, 9.456], [1.442, 10.071, 4.513], [1.787, 8.747, 7.126], [0.047, 6.465, 0.168]]}}, "run_times": ["melt and quench on the learned potential PET-MAD-S 1.6, 6 runs (97 to 102 atoms): 2,793 to 3,723 s each on 4 vCPUs (AMD EPYC, Intel Xeon).", "r²SCAN+rVV10 relaxation in VASP, 6 runs (97 to 102 atoms): 196 to 398 s each on 16 vCPUs (AMD EPYC, Intel Xeon).", "r²SCAN response to a field in VASP, 4 runs (97 to 102 atoms): 369 to 838 s each on 16 vCPUs (AMD EPYC, Intel Xeon).", "r²SCAN+rVV10 force constants in VASP, 4 runs (97 to 102 atoms): 339 to 424 s each on 16 vCPUs (AMD EPYC, Intel Xeon).", "r²SCAN+rVV10 elastic constants in VASP, 6 runs (97 to 102 atoms): 432 to 867 s each on 16 vCPUs (AMD EPYC, Intel Xeon).", "HSE06 levels in VASP, 4 runs (97 to 102 atoms): 117 to 142 s each on 16 vCPUs (AMD EPYC).", "r²SCAN optical spectrum in VASP, 4 runs (97 to 102 atoms): 222 to 497 s each on 16 vCPUs (AMD EPYC, Intel Xeon)."]}